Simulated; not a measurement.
{"formula": "Ca2VO4", "space_group": "P2_1/c", "property": "altermagnetism and spin splitting", "method": {"name": "r²SCAN+U (U = 1 eV on V)", "program": "dft", "known_error": "Its classing of a given order agreed with a second analysis for all 137 antiferromagnets in our tests, so it is as sure as the calculated order and structure."}, "notes": ["In the calculated order, spins are opposed in all of the V–V pairs at 3.89 Å and in none at 4.66 Å. The real crystal's pattern can be another.", "The remaining notes are on the crystal's structure and ground state.", "r²SCAN+U can choose the wrong magnetic order, or give one to a crystal that really has none.", "A U can give moments to a compound with one d electron that really has none, as it does the metal SrVO₃, and VO₂, whose ions really pair."], "caution": "The crystal's structure or ground state is in some doubt; see the notes after the results.", "structure": {"cell": {"a": 5.655, "b": 6.878, "c": 10.428, "beta": 114.37}, "sites": [["Ca", "4e", 0.0054, 0.0079, 0.2102], ["Ca", "4e", 0.271, 0.6406, 0.0576], ["V", "4e", 0.3741, 0.2049, 0.0847], ["O", "4e", 0.1412, 0.1639, 0.6356], ["O", "4e", 0.2601, 0.5287, 0.5352], ["O", "4e", 0.2974, 0.15, 0.4254], ["O", "4e", 0.3053, 0.7412, 0.286]], "relaxed_in": "r²SCAN+U (U = 1 eV on V)", "starting_structure": "a guess, made by putting other elements into another crystal's structure, and relaxing or resizing it with learned potentials"}, "values": {"is_altermagnet": false, "largest_spin_moment_within_a_sphere_μB": 0.68, "best_other_order_less_best_altermagnet_meV_per_magnetic_atom": -4.3}, "ground_state": {"method": "r²SCAN+U", "program": "dft", "energy_above_hull_meV_per_atom": 45, "magnetic_order": "antiferromagnetic"}, "notes_on_the_results": {"notes": ["It isn't an altermagnet, since an inversion takes one spin's atoms to the other's, which makes the two spins' bands the same at every k-point. Of the orders that were searched, the best altermagnet lies 4.3 meV per V higher. That compares the best order of each sort on the structure and k-points of the search's rougher runs, and so leaves out what each gains by relaxing.", "The remaining notes are on the crystal's structure and ground state.", "Another structure of this formula, one built by analogy with a form of Ca₂MnO₄, in space group I4_1/acd, lies 33 meV per atom below the crystal."]}}